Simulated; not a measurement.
{"formula": "MnGa2O4", "space_group": "Fd-3m", "property": "shifts of the vibrations at Γ with pressure", "method": {"name": "harmonic modes at Γ, from force constants by displacements in r²SCAN+U, in cells with 2% less and more volume, with the shape and atoms relaxed, in the same magnetic order", "program": "The DFT code, with our own scripts for the modes and their slopes", "known_error": "We haven't tested a magnet's slopes against measurement, but in 14 insulators without moments, half of 62 measured slopes, all under 10 cm⁻¹ per GPa, were met within 0.4."}, "notes": ["A Grüneisen parameter is −d ln ν/d ln V, and a slope is that times the frequency over the bulk modulus, both at zero pressure and 0 K.", "In our tests, two codes' Grüneisen parameters differed by up to 0.15 for lines above 170 cm⁻¹, and mostly by up to 0.4 for those from 90 to 150, and none under 90 was compared. For a line near 90 cm⁻¹ that pressure softens fast, they were −5.9 and −4.4.", "Polar modes are taken at their transverse frequencies.", "The remaining notes are on the crystal's structure and ground state.", "In our tests on oxides of divalent Mn or Ni, the gap in r²SCAN with a U was mostly too narrow, by up to 1.8 eV.", "r²SCAN+U can choose the wrong magnetic order, or give one to a crystal that really has none."], "structure": {"origin_choice": 2, "cell": {"a": 8.454}, "sites": [["Mn", "8a", 0.125, 0.125, 0.125], ["Ga", "16d", 0.5, 0.5, 0.5], ["O", "32e", 0.2642, 0.2642, 0.2642]], "relaxed_in": "r²SCAN+U (U = 1.7 eV on Mn)", "starting_structure": "a calculated one from the Open Quantum Materials Database"}, "values": {"highest_mode_slope_cm-1_per_GPa": 4.8, "highest_mode_gruneisen_parameter": 1.26, "least_gruneisen_parameter_of_modes_from_50_cm-1": 0.2, "modes": [{"frequency_cm-1": 137, "symmetry": "T2u", "allowed_in": "neither Raman nor infrared", "gruneisen_parameter": 0.2, "slope_cm-1_per_GPa": 0.2, "kinetic_energy_and_motion": "Ga 94%"}, {"frequency_cm-1": 180, "symmetry": "T1u", "allowed_in": "infrared", "gruneisen_parameter": 0.64, "slope_cm-1_per_GPa": 0.6, "kinetic_energy_and_motion": "Mn 51%, Ga 41%"}, {"frequency_cm-1": 192, "symmetry": "T2g", "allowed_in": "Raman", "gruneisen_parameter": 0.82, "slope_cm-1_per_GPa": 0.8, "kinetic_energy_and_motion": "Mn 91%"}, {"frequency_cm-1": 212, "symmetry": "Eu", "allowed_in": "neither Raman nor infrared", "gruneisen_parameter": 1.5, "slope_cm-1_per_GPa": 1.7, "kinetic_energy_and_motion": "Ga 100%"}, {"frequency_cm-1": 294, "symmetry": "T1g", "allowed_in": "neither Raman nor infrared", "gruneisen_parameter": 2.07, "slope_cm-1_per_GPa": 3.3, "kinetic_energy_and_motion": "O 100%; stretches Ga–O"}, {"frequency_cm-1": 327, "symmetry": "T1u", "allowed_in": "infrared", "gruneisen_parameter": 1.74, "slope_cm-1_per_GPa": 3.1, "kinetic_energy_and_motion": "Ga 62%, Mn 22%, O 16%"}, {"frequency_cm-1": 350, "symmetry": "Eg", "allowed_in": "Raman", "gruneisen_parameter": 1.49, "slope_cm-1_per_GPa": 2.8, "kinetic_energy_and_motion": "O 100%; stretches Ga–O"}, {"frequency_cm-1": 386, "symmetry": "T1u", "allowed_in": "infrared", "gruneisen_parameter": 1.36, "slope_cm-1_per_GPa": 2.8, "kinetic_energy_and_motion": "O 60%, Ga 39%; stretches Ga–O"}, {"frequency_cm-1": 386, "symmetry": "T2u", "allowed_in": "neither Raman nor infrared", "gruneisen_parameter": 1.82, "slope_cm-1_per_GPa": 3.8, "kinetic_energy_and_motion": "O 94%; stretches Ga–O"}, {"frequency_cm-1": 389, "symmetry": "A2u", "allowed_in": "neither Raman nor infrared", "gruneisen_parameter": 1.13, "slope_cm-1_per_GPa": 2.4, "kinetic_energy_and_motion": "Ga 100%"}, {"frequency_cm-1": 463, "symmetry": "T2g", "allowed_in": "Raman", "gruneisen_parameter": 1.81, "slope_cm-1_per_GPa": 4.5, "kinetic_energy_and_motion": "O 93%"}, {"frequency_cm-1": 530, "symmetry": "Eu", "allowed_in": "neither Raman nor infrared", "gruneisen_parameter": 1.15, "slope_cm-1_per_GPa": 3.3, "kinetic_energy_and_motion": "O 100%; stretches Ga–O"}, {"frequency_cm-1": 552, "symmetry": "T1u", "allowed_in": "infrared", "gruneisen_parameter": 1.79, "slope_cm-1_per_GPa": 5.3, "kinetic_energy_and_motion": "O 92%; stretches Mn–O and Ga–O"}, {"frequency_cm-1": 591, "symmetry": "T2g", "allowed_in": "Raman", "gruneisen_parameter": 1.32, "slope_cm-1_per_GPa": 4.2, "kinetic_energy_and_motion": "O 98%; stretches Ga–O"}, {"frequency_cm-1": 689, "symmetry": "A2u", "allowed_in": "neither Raman nor infrared", "gruneisen_parameter": 1.29, "slope_cm-1_per_GPa": 4.8, "kinetic_energy_and_motion": "O 100%; stretches Mn–O and Ga–O"}, {"frequency_cm-1": 705, "symmetry": "A1g", "allowed_in": "Raman", "gruneisen_parameter": 1.26, "slope_cm-1_per_GPa": 4.8, "kinetic_energy_and_motion": "O 100%; stretches Mn–O and Ga–O"}], "bulk_modulus_GPa": 186}, "ground_state": {"method": "r²SCAN+U", "program": "dft", "energy_above_hull_meV_per_atom": 0, "magnetic_order": "antiferromagnetic"}, "notes_on_the_results": {"notes": ["A separate calculation of its harmonic spectrum, by frozen waves, found no imaginary mode at its own wavevectors."]}, "run_times": {"this_property": ["r²SCAN+U relaxation in a fixed cell, 3 runs (14 atoms, 7×7×7 k-mesh, spin-polarised): from 11 s (2 steps) to 15 s (3 steps) on 16 vCPUs (AMD EPYC), summing to 40 s.", "r²SCAN+U finite-difference Γ-point phonons with their ground state, 3 runs (14 atoms, 5×5×5 k-mesh, spin-polarised): 39 to 75 s each on 16 vCPUs (AMD EPYC), summing to 2.8 min.", "Together these used 55 vCPU-minutes."]}}